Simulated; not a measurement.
{"formula": "Mg3Rh2ZnIn3", "space_group": "P-62m", "property": "optical response and colour of a metal", "method": {"name": "r²SCAN", "program": "dft", "known_error": "In our tests on 21 metals, its reflectance near 633 nm missed the measured one by 4 percentage points in the median, but by 19 to 28 in copper, TiN and AuAl₂, and in an earlier test by 38 in VN."}, "notes": ["The spectrum is that of independent particles, without local fields or spin–orbit coupling. The free electrons' damping isn't calculated, but taken as 0.1 eV. The transitions between bands are smeared by 0.1 eV, and their lifetimes, which would smooth peaks and dips, are left out.", "A reflectance is a flat surface's at normal incidence, and the colour is that of its mirror reflection in daylight. They and ε are means over polarisations. The film is free-standing and has that mean ε, and the sunlight is AM1.5G. The sphere is far smaller than the wavelength, and a value for a range is a mean over photon energy. The dip is the lowest clear local minimum from 390 to 750 nm, and its place is only rough.", "The lowest plasmon is taken as the first energy at which ε₁ rises through zero with an ε₂ under 2, or under 5 if that zero is sharp. The strongest peak of energy loss can lie far higher. Over 8 eV ε₁ often grazes zero, so the plasmon can be many eV wide, and another zero could have counted. Its energy hasn't been tested against measurement."], "values": {"unscreened_plasma_energy_of_free_electrons_eV": 4.93, "least_unscreened_plasma_energy_over_polarisations_eV": 4.74, "polarisation_of_plasmon_and_onset": "none, as they are those of the mean ε", "lowest_plasmon_eV": 12.57, "interband_onset_eV": null, "reflectance_percent": {"450 nm": 55, "550 nm": 57, "633 nm": 65, "650 nm": 66}, "permittivity_at_633_nm": {"ε1": -9.4, "ε2": 16}, "dip_in_reflectance": {"wavelength_nm": 520, "reflectance_percent": 53}, "interband_ε2": {"0.5 eV": 103, "0.75 eV": 62, "1 eV": 41, "1.25 eV": 34, "1.5 eV": 22, "2 eV": 15, "3 eV": 17, "5 eV": 5.9}, "plasmonic_quality_−ε1/ε2_at_633_nm": 0.58, "colour_CIELAB": {"L*": 81, "a*": 6, "b*": 3, "C*": 7}, "sunlight_absorbed_by_an_opaque_piece_percent": 31, "daylight_through_a_10_nm_film_percent": 28, "width_of_hyperbolic_range_eV": 0.0, "absorption_of_a_small_sphere_in_water_um2_per_um3": {"400 to 700 nm": 16, "700 to 1350 nm": 3.8}, "mean_interband_ε2_from_800_to_2500_nm": 48}, "structure": {"cell": {"a": 7.723, "c": 3.19}, "sites": [["Mg", "3f", 0.384, 0, 0], ["Rh", "2d", "1/3", "2/3", 0.5], ["Zn", "1a", 0, 0, 0], ["In", "3g", 0.7024, 0, 0.5]], "relaxed_in": "r²SCAN", "starting_structure": "a calculated one from the Alexandria database"}, "ground_state": {"method": "r²SCAN", "program": "dft", "energy_above_hull_meV_per_atom": 110, "magnetic_order": "none"}, "notes_on_the_results": {"notes": ["The free electrons' plasma energy is 4.93 eV (5.0 across c and 4.7 along c). With the transitions between bands, the lowest plasmon lies at 12.57 eV, where the mean ε₁ rises through zero and ε₂, with the free electrons' part, is 0.77.", "Up to 8 eV, the mean ε₂ of the transitions between bands has a local peak of 17 at 2.8 eV. It is already over 1 at 0.3 eV, the lowest energy that is looked at, so no onset is given. A clear window, in which it stays under 1 just above the plasmon, is looked for only where the plasmon lies under 5 eV.", "At 633 nm, by axis, ε is −12 + 14i across c and −4.3 + 20i along c. Depending on the polarisation, it reflects 68% across c and 58% along c, a contrast of 11 points by the unrounded values.", "The absorption of a small sphere of it in water has no strong, clear peak between 0.5 and 5 eV, but rises to 92 μm² per μm³ by 5 eV. The sphere's plasmon needs ε₁ near −3.5 and a small ε₂."]}, "run_times": {"this_property": ["r²SCAN single point with independent-particle optics (9 atoms, 504 k-points, 119 bands, k·p interpolation between the k-points): 2.0 min on 4 vCPUs (Intel Xeon)."]}}